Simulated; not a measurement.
{"formula": "Zr2Ta4Al3C3", "space_group": "C2/c", "property": "plasma frequency and Fermi velocity", "method": {"name": "r²SCAN", "program": "The DFT code and BoltzTraP2 26.3.1", "known_error": "In our tests on 28 metals, its plasma frequencies missed the measured ones by 13% in the median and were mostly too high, most of all in the magnets Fe and FeSn, at 1.7 and 2.6 times the measured."}, "notes": ["BoltzTraP2 interpolated the bands from 3589 irreducible k-points. The sums over the Fermi surface are at 300 K, without spin–orbit coupling. The plasma frequency is Drude's, unscreened. All electrons are taken to have one mean free path λ, which isn't calculated. Correlations that make electrons heavier are left out."], "values": {"plasma_frequency_eV": 2.76, "rms_fermi_velocity_1e5_m_per_s": 3.55, "resistivity_times_mean_free_path_1e-16_ohm_m2": 24.9, "lowest_plasma_frequency_eV": 1.95, "highest_plasma_frequency_eV": 3.21, "resistivity_times_mean_free_path_along_best_axis_1e-16_ohm_m2": 19.7, "resistivity_times_mean_free_path_along_worst_axis_1e-16_ohm_m2": 42.1}, "structure": {"cell": {"a": 9.477, "b": 5.463, "c": 14.357, "beta": 103.01}, "sites": [["Zr", "8f", 0.0443, 0.0811, 0.8934], ["Ta", "8f", 0.1112, 0.409, 0.0825], ["Ta", "8f", 0.2255, 0.4201, 0.4175], ["Al", "4e", 0, 0.4521, 0.25], ["Al", "8f", 0.2315, 0.1458, 0.2513], ["C", "4c", 0.25, 0.25, 0], ["C", "8f", 0.0838, 0.2512, 0.5001]], "relaxed_in": "r²SCAN", "starting_structure": "a calculated one from the Open Quantum Materials Database"}, "ground_state": {"method": "r²SCAN", "program": "dft", "energy_above_hull_meV_per_atom": 0, "magnetic_order": "none"}, "notes_on_the_results": {"notes": ["The plasma frequency is 3.21 eV along a, 2.95 along b and 1.95 normal to the ab plane, with a root mean square of 2.76. On their own k-mesh, these sums have 0.35 states per eV and atom at the Fermi level.", "The resistivity times λ is 19.7 × 10⁻¹⁶ Ω m² at 2° from a, 21.9 along b and 42.1 at 2° from the normal to the ab plane, with a harmonic mean of 24.9."]}, "run_times": {"this_property": ["r²SCAN single point with band energies, 13 runs (24 atoms, 147 k-points): from 21 s (bands at 164 k-points) to 72 s (bands at 897 k-points) on 16 vCPUs, summing to 10 min.", "BoltzTraP2, band interpolation and Boltzmann transport, 4 runs (24 atoms, 10 bands): from 3 s (64 irreducible k-points) to 10 s (1,214 irreducible k-points) on 4 vCPUs (AMD EPYC), summing to 22 s.", "BoltzTraP2, band interpolation and Boltzmann transport (24 atoms, 10 bands, 3,589 irreducible k-points): 27 s on 32 vCPUs (AMD EPYC).", "Together these used 3.0 vCPU-hours."]}}